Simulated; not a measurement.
{"formula": "Mn2FeRuN4", "space_group": "P1", "property": "Bader charges", "method": {"name": "r²SCAN, with Bader's analysis of the density", "program": "our DFT code", "known_error": "In our tests on over 100 crystals, our DFT code's and VASP's mean charges of an element differed by 0.01 e in the median, and by about 0.3 e at most, in perchlorates, where our DFT code's match a calculation with all the electrons."}, "notes": ["Sites are numbered by element in the order of the structure's list, and are given only where an element's atoms differ by 0.05 e or more.", "A Bader charge is not an oxidation state: in a salt it's usually smaller, and in an alloy it also counts how the atoms share the space.", "Our own script averages the atoms' charges, and gives any maximum of the density on a bond between two like atoms of a non-metal or metalloid to those atoms.", "Electrons between the atoms, as in an electride, count as an atom's unless the density has a maximum there.", "The remaining notes are on the crystal's structure and ground state.", "r²SCAN can give a metal moments that are too large, or that the real one lacks, and can choose the wrong order."], "caution": "The crystal's structure or ground state is in some doubt; see the notes after the results.", "values": {"mean_charges_e": {"Mn": 1.39, "Fe": 1.24, "Ru": 1.12, "N": -1.29}, "charges_of_unlike_sites_e": {"N1": -1.31, "N2": -1.29, "N3": -1.29, "N4": -1.25}, "mean_basin_volumes_Å3": {"Mn": 9.4, "Fe": 9.5, "Ru": 13.7, "N": 11.3}}, "structure": {"cell": {"a": 4.398, "b": 4.461, "c": 5.403, "alpha": 113.95, "beta": 113.52, "gamma": 90.21}, "sites": [["Mn", "1a", 0, 0, 0], ["Mn", "1a", 0.247, 0.728, 0.505], ["Fe", "1a", 0.4506, 0.4796, 0.9968], ["Ru", "1a", 0.7138, 0.2628, 0.4958], ["N", "1a", 0.096, 0.1021, 0.7243], ["N", "1a", 0.3555, 0.8651, 0.2527], ["N", "1a", 0.6181, 0.6306, 0.7828], ["N", "1a", 0.8512, 0.3673, 0.2407]], "relaxed_in": "r²SCAN", "starting_structure": "a calculated one from the Open Quantum Materials Database"}, "ground_state": {"method": "r²SCAN", "program": "our DFT code", "energy_above_hull_meV_per_atom": 166, "magnetic_order": "antiferromagnetic"}, "notes_on_the_results": {"notes": ["The remaining notes are on the crystal's structure and ground state.", "The crystal's relaxation began in space group I-4 with 8 atoms in the primitive cell, and didn't keep that symmetry.", "Against the structure on which the magnetic orders were first compared, the lowest one's relaxation strains the crystal by up to 2.1% and shifts atoms by up to 0.15 Å."]}, "run_times": {"this_property": ["Our DFT code, r²SCAN single point with Bader charges (16 atoms, 512 k-points, spin-polarised): 93 s on 16 vCPUs (AMD EPYC)."]}}